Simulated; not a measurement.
{"formula": "BaPtV2O8", "space_group": "C2/m", "property": "large polarons", "method": {"name": "r²SCAN, by Fröhlich's model and Feynman's solution of it, from the band masses, the Born charges and the vibrations at Γ", "program": "dft", "known_error": "In our tests on six simple semiconductors and halides, the electrons' coupling lay within 20% of the value that follows from measurements in five (listed by Devreese, arXiv:cond-mat/0004497) and was half of it in CuCl (whose measured phonon we took from memory), and holes, edges of d or f bands and compounds of Pb, Bi or Po weren't tested."}, "notes": ["Spin–orbit coupling is left out. Where an edge is made of the levels of Pt, other than s levels, it can change that carrier's mass severalfold, and the other values change with the mass.", "Masses are in electron masses, at the polar phonons' energy from each band edge, and α is the Fröhlich coupling. The model leaves out short-range forces, which can trap a carrier whatever its α.", "Here k is in the reciprocal vectors of the cell that is given.", "The remaining notes are on the crystal's structure and ground state.", "In our tests on thirteen oxides of pentavalent V, the gap in r²SCAN was from 13% narrower than the measured one to 30% wider, and more often wider."], "caution": "Some of these results are doubtful; see the notes after them.", "values": {"electron_frohlich_coupling": 3.66, "electron_polaron_binding_meV": 142, "electron_polaron_mass_m_e": 4.5, "hole_frohlich_coupling": 4.83, "hole_polaron_binding_meV": 188, "hole_polaron_mass_m_e": null, "mean_longitudinal_polar_phonon_meV": 36}, "structure": {"cell": {"a": 8.523, "b": 5.591, "c": 7.656, "beta": 94.34}, "sites": [["Ba", "2a", 0, 0, 0], ["Pt", "2c", 0, 0, 0.5], ["V", "4i", 0.3744, 0, 0.702], ["O", "4i", 0.2293, 0, 0.5388], ["O", "4i", 0.3129, 0, 0.902], ["O", "8j", 0.009, 0.2422, 0.3107]], "relaxed_in": "r²SCAN", "starting_structure": "a calculated one, made by putting other elements into a structure from the Materials Project or the Crystallography Open Database and relaxing it with the learned potential PET-OMat"}, "ground_state": {"method": "r²SCAN", "program": "dft", "energy_above_hull_meV_per_atom": 0, "magnetic_order": "none"}, "notes_on_the_results": {"notes": ["ε∞ is 4.54 and ε₀ is 10.6, and 1/ε∞ − 1/ε₀, as a mean over directions, is 0.124. The longitudinal polar modes that screen most lie between 9 and 118 meV. One mean stands for them only roughly.", "Electrons, at a point near k = (0.43, 0, 0.07): the conductivity mass is 1.6, and α uses ⟨√m⟩² = 1.8. Summed over the polar modes, α is 3.66, and with a mean phonon of 37 meV the length √(ħ/2mω) is 7.6 Å. The polaron is bound by 142 meV, and its mass is 4.5. With the band's anisotropy, the coupling is taken to add to the polaron's mass as α = 4.27 would in a round band. By direction and band, the masses run from about 1.1 to 5.8 or more, so one mass stands for them only roughly.", "Holes, at the zone-boundary point k = (0.5, 0.5, −0.5): the conductivity mass is 2.2, and α uses ⟨√m⟩² = 3.1. Summed over the polar modes, α is 4.83, and with a mean phonon of 36 meV the length √(ħ/2mω) is 5.8 Å. The polaron is bound by 188 meV, and its mass is 22. With the band's anisotropy, the coupling is taken to add to the polaron's mass as α = 6.53 would in a round band. By direction and band, the masses run from about 1.1 to 30 or more, so one mass stands for them only roughly. The polaron's mass counts as no value, since at so strong a coupling it rises steeply with any error in α, and the carrier may trap itself."]}, "run_times": {"this_property": ["r²SCAN DFPT Γ-point phonons, permittivity and Born charges with their ground state (12 atoms, 96 k-points, further k-points of its own for the field's response): 34 s on 16 vCPUs (AMD EPYC).", "r²SCAN single point with band energies, 2 runs (12 atoms, 48 k-points): 10 s (bands at 197 k-points) and 13 s (bands at 189 k-points) on 16 vCPUs (AMD EPYC).", "r²SCAN single point with band energies, 2 runs (12 atoms, 48 k-points, bands at 1 k-point): 7 to 8 s each on 4 vCPUs (AMD EPYC).", "Together these used 16 vCPU-minutes."]}}